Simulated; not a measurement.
{"formula": "Tl2Ni3PdSe6", "space_group": "P-3m1", "property": "relaxed structure and formation energy", "method": {"name": "r²SCAN", "program": "our DFT code", "known_error": "On layered and molecular crystals in our tests, it missed measured formation enthalpies by 0.09 eV per atom on average, and without dispersion forces made volumes 4% too large. Its competing phases and elements may have used any of our builds. Put on one zero, their energies agreed within 0.13 meV per atom in nine of ten, but about one magnetic run in fifty ended in another state."}, "notes": ["A learned potential took the relaxation's first steps, and DFT finished it. No distortion of lower symmetry was looked for, except any that an order of spins or orbitals brings, so the crystal may be unstable against one.", "The values with spin–orbit coupling rest on a further run, with no atom moved. All the others leave it out. In our tests on six compounds, our DFT code and VASP differed by 0.01 eV per atom on average in the coupling's effect on the formation energy.", "The hull is built from a list of measured and predicted phases of these elements, in the same method. Most of those were relaxed by a learned potential and then loosely by DFT, which in a few left the potential's cell as it was.", "In our tests the cohesive energies of 22 transition metals missed by 0.4 eV per atom on average, and a compound carries its elements' errors in proportion.", "Without spin–orbit coupling, which lowers free atoms of Tl, Pb, Bi and Po, the cohesive energy is too high.", "Our list of phases has no other structure of this formula, so none was compared.", "Its two gaps alone don't show whether spin–orbit coupling has inverted the bands."], "caution": "Some of these results are doubtful; see the notes after them.", "values": {"formation_energy_eV_per_atom": -0.404, "energy_above_hull_meV_per_atom": 18, "cohesive_energy_eV_per_atom": 3.52, "band_gap_eV": 0.09, "gap_is_direct": false, "least_direct_gap_eV": 0.39, "density_g_per_cm3": 7.26, "volume_Å3_per_atom": 22.21, "magnetic_order": "none", "formation_energy_with_spin_orbit_eV_per_atom": -0.386, "band_gap_with_spin_orbit_eV": 0.06, "least_direct_gap_with_spin_orbit_eV": 0.35, "dimensions_of_bonding": 2, "is_polar": false, "nearest_neighbours_Å": {"Ni–Se": 2.34, "Pd–Se": 2.51, "Tl–Ni": 2.9}, "neighbours": {"Tl": "3 Ni at 2.90 Å and 3 Se at 3.34 Å [9 more Se at 3.70 to 3.75 Å]", "Ni": "4 Se at 2.34 Å and 2 Tl at 2.90 Å [NiSe₄ square]", "Pd": "6 Se at 2.51 Å [PdSe₆ octahedron, angles 80 to 100°]", "Se": "2 Ni at 2.34 Å, 1 Pd at 2.51 Å and 1 Tl at 3.34 Å"}, "shortest_distances_of_other_pairs_Å": {"Ni–Ni": 3.61, "Ni–Pd": 3.61}, "lowest_mixture_of_other_formulas": [{"formula": "TlNi2Se3", "space_group": "P-3m1", "share_of_atoms": 0.75, "formation_energy_eV_per_atom": -0.411, "structure_is_by_analogy": true}, {"formula": "TlPd2Se3", "space_group": "P-3m1", "share_of_atoms": 0.25, "formation_energy_eV_per_atom": -0.456, "structure_is_from": "the Materials Project"}], "energy_above_that_mixture_meV_per_atom": 18}, "structure": {"cell": {"a": 7.21, "c": 5.921}, "sites": [["Tl", "2d", "1/3", "2/3", 0.3414], ["Ni", "3e", 0.5, 0, 0], ["Pd", "1a", 0, 0, 0], ["Se", "6i", 0.1772, 0.8228, 0.8002]], "relaxed_in": "r²SCAN", "before_relaxation": {"source": "a calculated one from the Open Quantum Materials Database", "space_group": "P-3m1", "cell": {"a": 7.267, "c": 5.932}, "sites": [["Tl", "2d", "1/3", "2/3", 0.3443], ["Ni", "3e", 0.5, 0, 0], ["Pd", "1a", 0, 0, 0], ["Se", "6i", 0.1774, 0.8226, 0.8012]]}}, "notes_on_the_results": {"notes": ["With a gap as narrow as this crystal's, r²SCAN can put the wrong valley lowest, as it does in Ge.", "Through its 3 Se, Tl shares edges with 3 Ni, and corners with 3 Pd. Through its 4 Se, Ni shares edges with 2 Tl and 2 Pd, and corners with 4 Ni (Ni–Se–Ni 101°). Through its 6 Se, Pd shares edges with 6 Ni, and corners with 6 Tl.", "The strongest bonds, judged by their lengths, form layers, and the shortest contact between those is Tl–Se at 3.34 Å.", "The formation energy is relative to hcp Tl, ferromagnetic fcc Ni, fcc Pd (ferromagnetic in r²SCAN, unlike the real metal; the moments lower that metal by about 10 meV per Pd atom) and trigonal Se.", "No lower state came from starting with parallel spins.", "The band gap is indirect, from a point near k = (0, 0, 0.33) to H. The least direct gap lies at a point near k = (0, 0.45, 0.1). Here k is in the reciprocal axes of the conventional cell.", "Without spin–orbit coupling, a narrow gap in r²SCAN of a compound of Sb, Te, Hg or Tl can be too wide as well as too narrow."]}, "run_times": {"relaxation_and_ground_state": ["The learned potential PET-OMat, first guess at the structure, which DFT may not use (12 atoms): 6 s on 4 vCPUs (AMD EPYC).", "Our DFT code, r²SCAN single point, 6 runs (12 atoms): from 5 s (60 k-points, light settings) to 17 s (288 k-points) on 4 vCPUs (Intel Xeon), summing to 66 s.", "Our DFT code, r²SCAN relaxation (12 atoms, 80 k-points, 7 steps): 19 s on 4 vCPUs (Intel Xeon).", "Our DFT code, r²SCAN relaxation (12 atoms, 175 k-points, 3 steps): 8 s on 16 vCPUs (Intel Xeon).", "Our DFT code, r²SCAN single point with band energies (12 atoms, 150 k-points, bands at 95 k-points): 9 s on 16 vCPUs (Intel Xeon).", "Our DFT code, r²SCAN single point with band energies, 3 runs (12 atoms, 150 k-points): from 11 s (bands at 15 k-points) to 18 s (bands at 42 k-points) on 4 vCPUs (Intel Xeon), summing to 42 s.", "Our DFT code, r²SCAN+SOC single point with band energies, 2 runs (12 atoms, 60 k-points): 10 s (bands at 12 k-points) and 16 s (with a search for the band edges over many further k-points) on 16 vCPUs (Intel Xeon).", "Together these used 20 vCPU-minutes."]}}